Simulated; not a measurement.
{"film": "amorphous In–Ga–Zn oxide (In:Ga:Zn = 4:2:3)", "defect": "an oxygen vacancy", "series": "Oxygen vacancies in amorphous In–Ga–Zn oxide (In:Ga:Zn = 4:2:3), from site to site", "method": "Plane-wave PAW DFT in our DFT code, at the one k-point (¼, ¼, ¼) and at the film's own fixed lattice. r²SCAN found the structures, with the middle of a smooth cutoff at 330 eV in the searches and then at 540 eV. HSE06, DD-PBE0 and HISS are single points at those structures, at 510 eV. DD-PBE0 has 1/ε∞ = 0.267 of exact exchange, by the film's calculated ε∞, and HISS is a double range-separated hybrid. An even number of electrons was relaxed without spin, and then tested for a lower magnetic state in r²SCAN, but in the hybrids only at saddles with a narrow gap. \"HSE06, relaxed\" is no single point, but has each structure converged again in HSE06. At each charge DFT relaxed starting structures about the site, and for a full shell that stayed there a learned potential proposed more. The lowest form at the site was taken, which needn't be the lowest in the cell. Where hops were searched, it then settled, step by step, into any lower minimum that it reaches with its electrons kept, either over less than 0.2 eV or, if that minimum is no hop away, by a way no higher than its lowest hop. Values are for the settled form unless they say otherwise. A vacancy lies at that O site of the perfect film which is left over when all O are matched to those by the least movement, so it can move while trapped electrons stay on some of the same metals. An ionised one often settles at another site, and its main level then includes that move. Annealing, which wasn't done, would let an ionised one find lower sites and the glass close up further about it, and so raise its levels. A formation energy has the Fermi level at the conduction edge, counts O from ½O₂ and H from ½H₂ at rest, and has Kumagai and Oba's correction for a charge's images. A level (q/q′) is the Fermi level at which those charges tie. Levels are counted from the same method's conduction edge in the perfect cell, with its atoms at rest, so a negative one is in the gap and a positive one in the band. That edge is at Γ, from a 2×2×2 mesh. Electrons that spread over more than a quarter of the atoms are the band's, and give no value. Atoms' shares and charges, lengths and harmonic wavenumbers are r²SCAN's. A free energy adds the ideal gas and three modes for each atom that comes or goes, and no other change in the film's vibrations or edges. To see whether the glass itself had relaxed, each full shell's form was undone, with any missing O put back in the best of up to 25 holes. A form one hop away wasn't, and may include such a gain. It's the end of one of the lowest few hops, and others may end lower. In, Ga and Zn count as bonded to O within 2.65, 2.35 and 2.5 Å, and to H within 2.45, 2.2 and 2.25. A bond to O is broken or made if it passes that by 0.15 Å on both sides. Coordinates are in Å from the O, the vacant site, the H or the middle of two H.", "film's_making": "The film is modelled by 6 cubic, periodic and stoichiometric cells of 168 atoms, with no surface and no hydrogen of their own. A learned potential cooled each from a melt, at 10 K/ps from 1,900 to 700 K, at no pressure. 2 more of this film's cells were dropped for beginning to crystallise. r²SCAN relaxed the cells to zero pressure, though a cube keeps a shear stress of about 1 GPa, and aged them: it put a vacancy (neutral, and +2) or a proton at each O, or a hydride beside each metal atom, relaxed, undid that and relaxed again, and kept any form that was over 0.04 eV lower with no O–O or metal–metal bond. A wider search can still find lower ones. A sputtered or ALD film isn't made so, and its structure may differ.", "known_errors": "At 34 sites r²SCAN's search was repeated with twice the effort and another seed. Of their 60 forms, 49 kept their energy within 0.05 eV. Seven came out lower, by up to 0.4 eV (about 30% of r²SCAN's gap), and four higher, by up to 0.75. Forms in five compositions were relaxed again in cells eight times as large, in r²SCAN at the lower cutoff and with no new search. Some bare vacancies then gave their electrons to the band, and fell by 0.4 to 1.5 eV (30% of r²SCAN's gap or more), so the small cell can hold forms that a film wouldn't. They were all three neutral ones whose filled level lay within 0.3 eV of the conduction edge, three of 13 from there to 0.7, and seven of nine at +1 within 0.6, but none of 13 deeper forms. With electrons kept at the defect, 39 levels moved by 0.05 eV (root mean square; 4% of that gap), and 81 formation energies by 0.06, but 20 others, in which more than five atoms move over 0.5 Å, by 0.18 (15%). At the same structures, 16 r²SCAN levels differed in VASP by 0.04 eV, and 40 formation energies by 0.07 (root mean squares; 3 and 5% of the gap). From each method's conduction edge, 29 levels lay on average 0.57 eV higher in r²SCAN than in the RPA with G₀W₀'s edge, and 0.40 higher in HSE06 (19 and 14% of G₀W₀'s gap). DD-PBE0's and HISS's differed from the RPA's by 2 and 5% of it (root mean squares), though their gaps are 17% wider. Where the ionised vacancy barely stays at its site, how far it settles depends on the search. ", "lab_check": "We found no measured thermodynamic level or formation energy of this defect in an amorphous film, so those and their trends with composition are unchecked. In crystalline ZnO, each method makes the vacancy deep, with no stable +1 charge, as is observed. Its filled level's depth there was 32% (1.0 eV) less than its absorption peak's energy in HSE06, which misses our bar of 0.8 eV, and 9 to 11% less in DD-PBE0 and HISS. With no bar set, 53 neutral vacancies' filled levels in amorphous InGaZnO₄ were compared with the mean optical depths of states in two sorts of transistor, which were put down to vacancies only by comparison with DFT. On average HSE06's were 17 and 31% too shallow, DD-PBE0's 36 and 13% too deep, and HISS's within 15%. HSE06's gap of amorphous InGaZnO₄ is 21% under measured ones, and DD-PBE0's and HISS's are 8 to 9% over.", "cell": {"atoms": "In32 Ga16 Zn24 O96", "side_Å": 13.0, "film's_density_g/cm³": 6.04}, "site": "cell 3, site 149 (In3Zn), an O that was chosen at random, apart from its cell's others, but its defect then led to a lower form of the cell, in which it needn't be a typical one", "that_O_in_the_perfect_film": {"its_metals_(and_how_many_O_each_has)": "Zn at 1.92 Å (4 O), In at 2.18 Å (6 O), In at 2.34 Å (6 O), In at 2.36 Å (6 O)", "Bader_charge_e": -1.29, "electron's_potential_energy_over_the_mean_at_O_eV": 0.26, "atoms_within_3.5_Å_xyz": "O 0.00 0.00 0.00; Zn -1.12 -1.55 0.18; In 0.48 0.00 -2.13; In -0.53 2.27 0.27; In 1.57 0.21 1.75; O 1.46 2.15 0.92; O 0.56 2.14 -1.68; O -1.57 -0.42 -2.66; O -1.22 -2.00 2.06; O 2.78 0.51 -1.37; O -0.11 0.69 3.11; Ga 2.22 2.17 -0.77; O 1.81 -1.91 1.88; O -2.46 2.03 -0.58; Zn -2.90 0.27 -1.47; O -3.13 -1.12 -0.04; O -0.95 -3.24 -0.78; Zn -1.72 -0.39 3.00"}, "cell's_gap_eV": {"r²SCAN": 1.27, "HSE06": 2.36, "DD-PBE0": 3.22, "HISS": 3.28, "HSE06, relaxed": 2.43}, "calculated_static_permittivity_in_the_correction": 13.1, "charges": [{"charge": "+2", "starting_structures": "28, of which 3 went to another place or bonding", "has_settled_at_another_O_site": {"its_metals_(and_how_many_O_each_has)": "Zn at 1.92 Å (4 O), In at 2.13 Å (5 O), In at 2.16 Å (6 O)", "Bader_charge_e": -1.29, "electron's_potential_energy_over_the_mean_at_O_eV": 0.32}, "from_the_chosen_site_Å": 3.12, "film's_change": {"furthest_move": "O by 1.95 Å", "move_over_0.5_Å": "2 O", "bonds_broken": "1 In–O", "bonds_made": "2 Zn–O"}, "atoms_within_3.5_Å_xyz": "O 0.73 0.39 1.76; Zn -1.32 0.64 1.40; O -1.91 -1.23 0.15; In 2.35 0.47 0.49; In -0.86 -1.99 -1.38; O 1.90 1.27 -1.43; O 0.41 -0.90 -2.67; In 0.28 1.47 -2.70; Zn 0.46 -1.17 2.83; O 2.80 -1.46 -0.34; O -1.60 -0.72 2.82; Zn 2.31 -1.21 -2.20; O -0.99 2.53 2.11; O 0.55 -2.86 1.84; O -3.15 1.24 0.88", "formation_energy_eV": {"r²SCAN": 3.01, "HSE06": 3.03, "DD-PBE0": 3.78, "HISS": 3.91, "HSE06, relaxed": 3.1}, "of_which_the_images'_correction_in_r²SCAN_eV": 0.41, "a_lower_form_one_hop_away": {"hop": "the vacancy moves", "barrier_in_r²SCAN_eV": 0.65, "formation_energy_eV": {"r²SCAN": 2.87, "HSE06": 3.03, "DD-PBE0": 3.8, "HISS": 4.05, "HSE06, relaxed": 3.08}}, "formation_energy_at_the_chosen_site,_before_it_settles_eV": {"r²SCAN": 3.1, "HSE06": 3.16, "DD-PBE0": 3.91, "HISS": 4.12, "HSE06, relaxed": 3.23}}, {"charge": "+1", "starting_structures": "3, of which 1 gave electrons to the conduction band", "no_form": "Its form gave its electrons to the conduction band at the full cutoff."}, {"charge": "0", "starting_structures": "35, of which 6 gave electrons to the conduction band", "trapped_electrons": {"of_the_highest_filled_level": "Zn with 3 O has 20% (and gains 0.45 e), In with 4 O has 20% (and gains 0.66 e)", "closest_of_those_metals": "Zn–In at 2.72 Å, against 3.21 in the perfect film"}, "film's_change": {"furthest_move": "O by 0.53 Å", "move_over_0.5_Å": "1 O", "bonds_broken": "1 In–O", "bonds_made": "1 In–O"}, "atoms_within_3.5_Å_xyz": "Zn -1.01 -1.46 0.00; In 0.16 -0.15 -2.07; O 1.29 1.86 0.89; In -0.58 2.48 0.27; O 0.50 2.03 -1.61; In 1.76 0.23 2.04; O -1.17 -1.92 1.89; Ga 2.19 2.04 -0.75; O 1.81 -1.87 1.82; O 2.90 0.46 -1.28; O -2.45 2.07 -0.59; O -0.07 0.70 3.21; O -3.11 -1.07 -0.12; Zn -2.92 0.32 -1.54; Zn -1.66 -0.37 2.94", "trapped_electrons'_Kohn–Sham_level_eV": {"r²SCAN": -0.48, "HSE06": -1.03, "DD-PBE0": -1.79, "HISS": -1.5, "HSE06, relaxed": -1.07}, "formation_energy_eV": {"r²SCAN": 3.34, "HSE06": 3.09, "DD-PBE0": 3.14, "HISS": 3.49, "HSE06, relaxed": 3.11}}], "level_(+2/0)_from_the_conduction_edge_eV": {"r²SCAN": 0.16, "HSE06": 0.03, "DD-PBE0": -0.32, "HISS": -0.21, "HSE06, relaxed": 0.0}, "that_level_with_the_lower_forms_one_hop_away_eV": {"r²SCAN": 0.23, "HSE06": 0.03, "DD-PBE0": -0.33, "HISS": -0.28, "HSE06, relaxed": 0.01}, "stable_charge_at_the_conduction_edge,_before_any_hop": {"r²SCAN": "+2", "HSE06": "+2", "DD-PBE0": "0", "HISS": "0", "HSE06, relaxed": "+2"}, "those_methods_agree_on_it": false, "levels_with_every_charge_at_the_chosen_site_eV": {"(+2/0)": {"r²SCAN": 0.12, "HSE06": -0.03, "DD-PBE0": -0.39, "HISS": -0.31, "HSE06, relaxed": -0.06}}, "notes": ["Adding this defect and undoing it lowered the cell by 1.36 eV in r²SCAN, so the search began again from the lower cell, in which the chosen O may have moved, and all values are counted from that."], "note_on_the_runs": "A run of rough relaxations has up to four, with the time of all and the steps of the longest.", "run_times": ["rough r²SCAN relaxations of a search, in our DFT code, 79 runs (167 to 168 atoms): 46 to 638 s each on 8 vCPUs (AMD EPYC, Intel Xeon).", "relaxations with a learned potential, and not DFT, 5 runs (167 atoms): 4 to 7 s each on one shared H100.", "r²SCAN relaxation and single point, in our DFT code, 7 runs (167 to 168 atoms): 205 to 607 s each on 8 vCPUs (AMD EPYC).", "single points in HSE06, DD-PBE0, HISS, with the search for lower states, in our DFT code, 5 runs (167 to 168 atoms): 37 to 69 s each on one H200.", "HSE06 relaxation and single point, in our DFT code, 5 runs (167 to 168 atoms): 20 to 51 s each on one H200.", "the molecule O₂ in each method, in our DFT code (2 atoms): 291 s on 8 vCPUs (AMD EPYC).", "r²SCAN force constants by finite differences, in our DFT code (168 atoms): 265 s on 8 vCPUs (AMD EPYC).", "single points in r²SCAN, HSE06, DD-PBE0, HISS, with the search for lower states, in our DFT code (168 atoms): 126 s on one H200.", "single points in HSE06, with the search for lower states, in our DFT code (168 atoms): 35 s on one H200."]}